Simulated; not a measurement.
{"formula": "BaCaRh2In4", "space_group": "Amm2", "property": "relaxed structure and formation energy", "method": {"name": "r²SCAN", "program": "dft", "known_error": "On alloys and other crystals with few anions or none in our tests, it missed measured formation enthalpies by 0.05 eV per atom and volumes by 1.5% on average. Its competing phases and elements may have used any of our builds. Put on one zero, their energies agreed within 0.13 meV per atom in nine of ten, but about one magnetic run in fifty ended in another state."}, "notes": ["A learned potential took the relaxation's first steps, and DFT finished it. No distortion of lower symmetry was looked for, except any that an order of spins or orbitals brings, so the crystal may be unstable against one.", "The hull is built from a list of measured and predicted phases of these elements, in the same method. Most of those were relaxed by a learned potential and then loosely by DFT, which in a few left the potential's cell as it was.", "In our tests the cohesive energies of 22 transition metals missed by 0.4 eV per atom on average, and a compound carries its elements' errors in proportion.", "The states at the Fermi level are averaged over about 0.1 eV.", "A label such as Rh1 counts that element's sites, in the structure's order.", "The formation energy is relative to bcc Ba, fcc Ca, fcc Rh and tetragonal In.", "Our list of phases has no other structure of this formula, so none was compared."], "structure": {"cell": {"a": 8.072, "b": 4.415, "c": 10.806}, "sites": [["Ba", "2a", 0, 0, 0], ["Ca", "2b", 0.5, 0, 0.1141], ["Rh", "2a", 0, 0, 0.2709], ["Rh", "2b", 0.5, 0, 0.8406], ["In", "4c", 0.2052, 0, 0.7135], ["In", "4c", 0.3104, 0, 0.3992]], "relaxed_in": "r²SCAN", "before_relaxation": {"source": "a calculated one from the Open Quantum Materials Database", "space_group": "Amm2", "cell": {"a": 8.124, "b": 4.452, "c": 10.643}, "sites": [["Ba", "2a", 0, 0, 0], ["Ca", "2b", 0.5, 0, 0.1228], ["Rh", "2a", 0, 0, 0.2764], ["Rh", "2b", 0.5, 0, 0.8454], ["In", "4c", 0.2056, 0, 0.7128], ["In", "4c", 0.3098, 0, 0.4081]]}}, "values": {"formation_energy_eV_per_atom": -0.585, "energy_above_hull_meV_per_atom": 26, "cohesive_energy_eV_per_atom": 3.66, "band_gap_eV": 0.0, "states_at_fermi_level_per_eV_per_atom": 0.46, "unenhanced_sommerfeld_coefficient_mJ_per_K2_per_mol_of_atoms": 1.08, "density_g_per_cm3": 7.26, "volume_Å3_per_atom": 24.07, "magnetic_order": "none", "dimensions_of_bonding": 3, "is_polar": true, "nearest_neighbours_Å": {"Rh–In": 2.75, "Ba–Rh": 2.93, "Ca–Rh": 2.95}, "neighbours": {"Ba": "3 Rh (1 at 2.93 and 2 at 3.32 Å) and 10 In (6 at 3.51 and 4 at 3.60 Å)", "Ca": "3 Rh (1 at 2.95 and 2 at 3.30 Å) and 10 In (4 at 3.42, 2 at 3.44 and 4 at 3.55 Å)", "Rh1": "6 In (4 at 2.83 and 2 at 2.86 Å) and 3 Ba (1 at 2.93 and 2 at 3.32 Å)", "Rh2": "6 In (2 at 2.75 and 4 at 2.76 Å) and 3 Ca (1 at 2.95 and 2 at 3.30 Å)", "In1": "3 Rh (1 at 2.75 and 2 at 2.83 Å), 4 In (2 at 3.10, 1 at 3.31 and 1 at 3.50 Å), 2 Ca at 3.42 Å and 3 Ba (1 at 3.51 and 2 at 3.60 Å)", "In2": "3 Rh (2 at 2.76 and 1 at 2.86 Å), 4 In (1 at 3.06, 2 at 3.10 and 1 at 3.50 Å), 3 Ca (1 at 3.44 and 2 at 3.55 Å) and 2 Ba at 3.51 Å"}, "lowest_mixture_of_other_formulas": [{"formula": "BaRhIn2", "space_group": "Cmcm", "share_of_atoms": 0.5, "formation_energy_eV_per_atom": -0.59, "structure_is_from": "the Materials Project"}, {"formula": "CaRhIn2", "space_group": "Pnma", "share_of_atoms": 0.5, "formation_energy_eV_per_atom": -0.633, "structure_is_from": "the Materials Project"}], "energy_above_that_mixture_meV_per_atom": 26}, "notes_on_the_results": {"notes": ["No lower state came from starting with parallel or opposed spins."]}, "run_times": {"relaxation_and_ground_state": ["The learned potential PET-MAD, first guess at the structure, which DFT may not use (8 atoms): 15 s on 4 vCPUs (AMD EPYC).", "r²SCAN single point, 6 runs (8 atoms): from 14 s (192 k-points, light settings) to 28 s (192 k-points, spin-polarised, light settings) on 4 vCPUs (AMD EPYC), summing to 2.3 min.", "r²SCAN single point, 4 runs (16 atoms, 96 k-points, spin-polarised, light settings): 14 to 18 s each on 16 vCPUs (AMD EPYC), summing to 61 s.", "r²SCAN relaxation (8 atoms, 240 k-points, 6 steps): 30 s on 16 vCPUs (Intel Xeon).", "r²SCAN single point with band energies (8 atoms, 240 k-points, bands at 193 k-points): 15 s on 16 vCPUs (AMD EPYC).", "Together these used 38 vCPU-minutes."]}}